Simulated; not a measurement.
{"formula": "KPuO(AsO4)", "space_group": "C2/c", "property": "band gap", "method": {"name": "HSE06, without phonons or spin–orbit coupling", "program": "dft", "known_error": "We have no test on such magnets, and in our tests on four magnetic dioxides of actinides HSE06 missed the measured gap by 0.3 eV on average."}, "notes": ["Spin–orbit coupling, which is left out, splits a partly filled f shell, and may change this gap markedly.", "Coordinates of k are in the reciprocal axes of the conventional cell.", "The remaining notes are on the crystal's structure and ground state.", "A partly filled 5f shell has several states in r²SCAN, and a calculation can end in one that is up to 0.1 eV per atom above the lowest, with another gap and another ranking of the magnetic orders.", "r²SCAN puts the filled 5f levels of plutonium too high and the empty ones too low, so the real gap may be much wider than r²SCAN's, as it was by 1.5 to 2 eV in our tests of three dioxides.", "r²SCAN can choose the wrong magnetic order, or give one to a crystal that really has none."], "caution": "The crystal's structure or ground state is in some doubt; see the notes after the results.", "values": {"band_gap_eV": 2.75, "gap_type": "direct", "valence_top_at": "Γ", "conduction_bottom_at": "Γ", "least_direct_gap_eV": 2.75, "band_gap_with_spin_orbit_eV": null}, "structure": {"cell": {"a": 7.41, "b": 9.816, "c": 7.884, "beta": 114.99}, "sites": [["K", "4e", 0, 0.3341, 0.25], ["Pu", "4a", 0, 0, 0], ["As", "4e", 0, 0.6845, 0.25], ["O", "4e", 0, 0.0683, 0.25], ["O", "8f", 0.0911, 0.2163, 0.6276], ["O", "8f", 0.1785, 0.4194, 0.9]], "relaxed_in": "r²SCAN", "starting_structure": "a calculated one from the Alexandria database"}, "ground_state": {"method": "r²SCAN", "program": "dft", "energy_above_hull_meV_per_atom": 10, "band_gap_eV": 0.93, "band_gap_with_spin_orbit_eV": 0.8, "magnetic_order": "ferromagnetic", "kind_of_order_is_decided_in_this_method": false}, "notes_on_the_results": {"notes": ["Both edges belong to the majority spin.", "The valence bands are as high at the zone-boundary point k = (0, 1, 0), to within 0.01 eV.", "The conduction bands are as low at a point near k = (0.35, 0, −0.01), to within 0.01 eV.", "HSE06 with spin–orbit coupling isn't set up here for magnets. The change that the coupling makes in r²SCAN would leave a gap of 2.61 eV, but what it does to this partly filled shell there needn't hold in HSE06.", "The remaining notes are on the crystal's structure and ground state.", "The ground state's moments on plutonium are the spins alone, without the orbital moments that spin–orbit coupling brings. The real moments on plutonium, and their order, may be quite different, or they may vanish.", "The magnetic order is undecided, since the lowest states are too close to rank with confidence."]}, "run_times": {"this_property": ["HSE06 single point with band energies, 2 runs (16 atoms, 30 k-points, bands at 6 k-points, spin-polarised): 9.1 to 13 min each on 16 vCPUs (Intel Xeon).", "PBEsol+U single point, 2 runs (16 atoms, 12 k-points, spin-polarised): 20 to 28 s each on 4 vCPUs (Intel Xeon).", "PBEsol+U search for the lowest filling of the orbitals (16 atoms, 12 k-points, spin-polarised, light settings): 67 s on 4 vCPUs (Intel Xeon).", "Together these used 6.1 vCPU-hours."]}}